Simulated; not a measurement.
{"formula": "MnPd3Al4", "space_group": "P4/mmm", "property": "orbital make-up of the electronic states", "method": {"name": "r²SCAN, with Löwdin's projections of the states", "program": "our DFT code", "known_error": "In our tests on 61 crystals, our DFT code and VASP agreed within 0.05 eV on a centre and 1 point on a share nine times in ten, but another choice of orbitals often changes a share by 10 to 60% of itself, and typically moves a centre by 0.1 eV, or by 0.3 for an early metal's d and 0.7 for a metal's p."}, "notes": ["Our DFT code projects the states on free atoms' orbitals, made orthogonal by Löwdin's method, and our own script averages over energy, so counts and shares are approximate.", "A shell's centre is the mean energy of the middle 80% of its filled states, over all its element's atoms, and its marks are the means around their 10% and 90% points. Its count includes its share of the bonds, so a formally empty shell has one too.", "Energies are from the Fermi level, and states are counted down to −12 eV, or −17 for Al 3p. A shell may have gaps between its marks, so its centre is a mean and needn't be a level. Weight in a distant band can pull a mark far out, and the centre too.", "Densities of states are of both spins, and are converged to about 5%, except beside narrow peaks and in dips. Those at the Fermi level are averaged over about 0.1 eV, so beside a steep edge they take in its tail.", "The rest of the states lies in shells that aren't named, such as most elements' outer s, or in no orbital, as between the atoms. Most metals' empty p shells aren't projected on, so their neighbours' counts and shares take in part of that weight.", "The remaining notes are on the crystal's structure and ground state.", "r²SCAN can give a metal moments that are too large, or that the real one lacks, and can choose the wrong order."], "values": {"filled_shells": {"Mn 3d": {"electrons_per_atom": 5.8, "centre_eV": -2.57, "lower_mark_eV": -4.3, "upper_mark_eV": -0.8}, "Pd 4d": {"electrons_per_atom": 9.4, "centre_eV": -4.18, "lower_mark_eV": -6.1, "upper_mark_eV": -2.3}, "Al 3p": {"electrons_per_atom": 2.3, "centre_eV": -4.19, "lower_mark_eV": -7.9, "upper_mark_eV": -0.7}}, "states_at_the_fermi_level_per_eV_per_atom": 0.34, "mean_states_per_eV_per_atom_in_ranges_from_the_fermi_level": {"−1.5 to 0 eV": 0.44, "−0.3 to 0 eV": 0.35, "0 to 0.3 eV": 0.31, "0 to 1.5 eV": 0.34}, "shares_at_the_fermi_level_percent": {"Al 3p": 38, "Mn 3d": 25, "Pd 4d": 21, "the rest": 16}, "states_at_the_fermi_level_per_eV_per_atom_of_its_element": {"Mn 3d": 0.67, "Pd 4d": 0.19, "Al 3p": 0.26}}, "structure": {"cell": {"a": 2.99, "c": 12.682}, "sites": [["Mn", "1a", 0, 0, 0], ["Pd", "1b", 0, 0, 0.5], ["Pd", "2g", 0, 0, 0.2519], ["Al", "2h", 0.5, 0.5, 0.127], ["Al", "2h", 0.5, 0.5, 0.3764]], "relaxed_in": "r²SCAN", "starting_structure": "a calculated one from the Alexandria database"}, "ground_state": {"method": "r²SCAN", "program": "our DFT code", "energy_above_hull_meV_per_atom": 41, "magnetic_order": "antiferromagnetic"}, "notes_on_the_results": {"notes": ["Within 1.5 eV of the Fermi level the density of states, per eV and atom and averaged over about 0.1 eV, is highest (0.61) at −0.80 eV. It stays above half of that from −1.58 to +0.13 eV, which reaches beyond those 1.5 eV. Within 1.5 eV of the Fermi level it is lowest (0.25) at +0.75 eV."]}, "run_times": {"this_property": ["Our DFT code, r²SCAN single point with density of states (16 atoms, 432 k-points, 1,452-point k-mesh for the density of states, spin-polarised): 34 s on 16 vCPUs (AMD EPYC)."]}}